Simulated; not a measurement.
{"formula": "TaNb2B2", "space_group": "P4/mbm", "property": "orbital make-up of the electronic states", "method": {"name": "r²SCAN, with Löwdin's projections of the states", "program": "our DFT code", "known_error": "In our tests on 61 crystals, our DFT code and VASP agreed within 0.05 eV on a centre and 1 point on a share nine times in ten, but another choice of orbitals often changes a share by 10 to 60% of itself, and typically moves a centre by 0.1 eV, or by 0.3 for an early metal's d and 0.7 for a metal's p."}, "notes": ["Our DFT code projects the states on free atoms' orbitals, made orthogonal by Löwdin's method, and our own script averages over energy, so counts and shares are approximate.", "A shell's centre is the mean energy of the middle 80% of its filled states, over all its element's atoms, and its marks are the means around their 10% and 90% points. Its count includes its share of the bonds, so a formally empty shell has one too.", "Energies are from the Fermi level, and states are counted down to −17 eV. A shell may have gaps between its marks, so its centre is a mean and needn't be a level. Weight in a distant band can pull a mark far out, and the centre too.", "Densities of states are of both spins, and are converged to about 5%, except beside narrow peaks and in dips. Those at the Fermi level are averaged over about 0.1 eV, so beside a steep edge they take in its tail.", "The rest of the states lies in shells that aren't named, such as most elements' outer s, or in no orbital, as between the atoms. Most metals' empty p shells aren't projected on, so their neighbours' counts and shares take in part of that weight.", "These states are calculated without spin–orbit coupling, which would split Ta 5d."], "values": {"filled_shells": {"Ta 5d": {"electrons_per_atom": 3.9, "centre_eV": -2.28, "lower_mark_eV": -5.3, "upper_mark_eV": -0.7}, "Nb 4d": {"electrons_per_atom": 4.1, "centre_eV": -2.63, "lower_mark_eV": -6.2, "upper_mark_eV": -0.8}, "B 2p": {"electrons_per_atom": 2.5, "centre_eV": -3.39, "lower_mark_eV": -6.6, "upper_mark_eV": -1.5}}, "states_at_the_fermi_level_per_eV_per_atom": 0.26, "mean_states_per_eV_per_atom_in_ranges_from_the_fermi_level": {"−1.5 to 0 eV": 0.58, "−0.3 to 0 eV": 0.28, "0 to 0.3 eV": 0.24, "0 to 1.5 eV": 0.28}, "shares_at_the_fermi_level_percent": {"Nb 4d": 48, "Ta 5d": 30, "B 2p": 13, "the rest": 9}, "states_at_the_fermi_level_per_eV_per_atom_of_its_element": {"Ta 5d": 0.39, "Nb 4d": 0.31, "B 2p": 0.083}}, "structure": {"cell": {"a": 6.193, "c": 3.304}, "sites": [["Ta", "2a", 0, 0, 0], ["Nb", "4h", 0.1776, 0.6776, 0.5], ["B", "4g", 0.3932, 0.8932, 0]], "relaxed_in": "r²SCAN", "starting_structure": "a calculated one from the Open Quantum Materials Database"}, "ground_state": {"method": "r²SCAN", "program": "our DFT code", "energy_above_hull_meV_per_atom": 0, "magnetic_order": "none"}, "notes_on_the_results": {"notes": ["Within 1.5 eV of the Fermi level the density of states, per eV and atom and averaged over about 0.1 eV, is highest (0.91) at −1.35 eV. Within 1.5 eV of the Fermi level it is lowest (0.19) at +0.75 eV."]}, "run_times": {"this_property": ["Our DFT code, r²SCAN single point with density of states (10 atoms, 396 k-points, 2,420-point k-mesh for the density of states): 14 s on 16 vCPUs (AMD EPYC)."]}}